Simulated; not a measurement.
{"property": "formation energy and charge levels of a defect in a 2D semiconductor or insulator", "host": "monolayer MoSi₂N₄ (MoSi₂N₄ type (α₁))", "formula": "MoSi2N4", "defect": "W on a site of Mo", "symbol": "W_Mo", "series": ["Atoms on a site of Mo, in monolayer MoSi₂N₄, with what is put in changing", "Monolayers with W on the site of a cation, with the host changing"], "method": "Plane-wave PAW DFT in our DFT code, on a free-standing monolayer that repeats only in its plane, with no symmetry and no vibrations. r²SCAN+rVV10 made 52 rough relaxations in a cell of 112 sites at one k-point, from different sites, remade bonds, random moves and net spins, and from the lowest neutral shapes among 120 relaxations in a learned potential. The search had no starts from the learned potential PET-MAD. In 3,051 other cases its starts gave a neutral form over 0.1 eV (4% of a typical gap) below the other first starts' in 1.0%, and such a form of another defect in 2.4%. That test covered only neutral states. r²SCAN+rVV10 relaxed the lowest few at each charge in the main cell of 252 sites at Γ, and HSE06, which has no dispersion here, relaxed the lowest few of those, and each charge's shape at the next. r²SCAN+rVV10 also tried HSE06's lowest. rev-vdW-DF2 relaxed only r²SCAN+rVV10's lowest, or failing that HSE06's. Each of these three functionals has its own lattice, which is held. Forces were brought under 0.025 eV/Å. The charges from −2 to +2 were tried. The screened hybrid is a single point on HSE06's structure. It is r²SCAN with a share of exact exchange that follows the sheet's calculated screening, from 10% at short range to 100% at long range. Spin–orbit coupling is only in the values that name it, which are single points with any moment along the normal. Each listed charge's lowest state in the main cell was tested by our DFT code's search for lower electronic states. A charged cell is corrected to a lone defect by our own form of the dielectric-slab correction (after Komsa and others, Phys. Rev. X 4, 031044), with r²SCAN+rVV10's static polarisabilities and the far atoms' potentials.", "lab_check_and_known_error": "This kind missed its lab check for levels, sites and ionisation energies, and passed it for the type of doping. The levels were measured by tunnelling in Mo and W dichalcogenides on substrates, while these sheets are free, and are themselves uncertain by 0.1 to 0.35 eV. With spin–orbit shifts added, HSE06's one-electron levels missed 21 measured depths by 0.30 eV on average (14% of the gap, against a mark of 10%), mostly by being shallower, and ordered 87% of clearly different pairs rightly. Its charge transition levels missed 12 by 0.29 eV (15%), the screened hybrid's by 0.27 (14%), and both ordered only 55% rightly. HSE06 had the measured type of doping in 24 of 26 cases, and the site, shape or spin in 10 of 14, some of them measured on thicker crystals, and two hosts' ionisation energies missed by 3% on average. Before doubtful measurements were set aside those were 25 of 29, 10 of 15 and, for three hosts, 6%. No formation energy was checked against a measurement. In r²SCAN+rVV10, and mostly in Mo and W dichalcogenides, a cell about twice as large moved formation energies and levels by 0.02 eV on average (under 1% of the mean energy or gap), though a shallow carrier's can move by 0.2. In that functional VASP repeated 49 formation energies to 0.02 eV on average (0.7% of their mean size), and 99 levels to under 0.01 eV (0.3% of the gap). In 59 cases from across this kind, a search with three times the starts found an HSE06 state that was over 0.1 eV lower (4% of a typical gap) at 10 of 195 charges, by up to 0.85 eV, though at none in a Mo or W dichalcogenide.", "definitions": "A defect counts as named while its guests stay near their sites and no other atom leaves its own by most of a bond. Other defects of the same atoms, such as swaps, weren't searched in full. Charge transition levels are thermodynamic, between the lowest shapes and spins found at each charge, and include the weakly screened energy of charging a sheet in vacuum. Of the band gaps, only the screened hybrid's and G₀W₀'s have that energy too, so a level just beyond another method's edge (a negative depth) can be inside a free sheet's gap. The screened hybrid's depths can be a few tenths of an eV too large, as its gap is mostly wider than G₀W₀'s and lacks spin–orbit coupling. A substrate or a dielectric would narrow the gap, and make donors and acceptors shallower. A carrier spreads over the cell if its mean weight on the outer half of the atoms is over 60% of that on all. A charge that is only such a carrier isn't counted, and a method that doesn't hold a charge has no value for its levels. A defect that is positive at mid-gap acts as a donor, and one that is negative as an acceptor, while a neutral one may still be a deep trap. There two charges are given where a level lies within 0.1 eV, and a neutral defect's spread carrier counts as given up. The screening length is 2π times the in-plane polarisability. One-electron levels are Kohn–Sham eigenvalues above that method's valence band, aligned by the far atoms with no charge correction. They're among the ten bands on either side of the last filled one, less those that spread over the cell. Without spin or spin–orbit coupling each holds two electrons. HSE06's solid reservoirs have r²SCAN+rVV10's cells, which are scaled to its own minimum unless they hold layers, chains or molecules. In a limit that is rich in one of the host's elements, the monolayer sets the other's, and no further compound is considered. A method in which the monolayer is unstable against its elements has no such limits. Heights count from the bent sheet, and nearest atoms are in Å from the defect's middle, with z along the normal. Moments are Hirshfeld's. A small v is a vacancy.", "notes": ["At the charge +2, r²SCAN+rVV10 didn't hold a further hole at the defect.", "At the charge +1, r²SCAN+rVV10 didn't hold a further hole at the defect.", "At the charge -1, r²SCAN+rVV10 didn't hold a further electron at the defect.", "At the charge -2, r²SCAN+rVV10 didn't hold a further electron at the defect."], "host_values": {"lattice_constants_Å": {"HSE06": [2.883], "r²SCAN+rVV10": [2.89], "rev-vdW-DF2": [2.903]}, "bonds_in_HSE06_Å": {"Si–N": [1.73, 1.74], "Mo–N": [2.07]}, "band_gap_eV": {"HSE06": 2.28, "screened hybrid": 2.85, "r²SCAN+rVV10": 1.9, "rev-vdW-DF2": 1.77, "r²SCAN+rVV10 with spin–orbit coupling": 1.9, "G₀W₀ from r²SCAN, on HSE06's structure": 2.65}, "valence_band_from_the_vacuum_eV": {"HSE06": -5.79, "screened hybrid": -6.03, "r²SCAN+rVV10": -5.47, "rev-vdW-DF2": -5.58, "r²SCAN+rVV10 with spin–orbit coupling": -5.47}, "static_screening_length_in_r²SCAN+rVV10_Å": 49.4, "formation_energy_eV_per_formula_unit": {"HSE06": -7.01, "r²SCAN+rVV10": -7.9, "rev-vdW-DF2": -7.17}}, "formation_energy_when_neutral_eV": {"from bcc W and bcc Mo": {"HSE06": -0.12, "r²SCAN+rVV10": -0.09, "rev-vdW-DF2": -0.1}}, "charge_with_the_Fermi_level_at_mid_gap": {"HSE06": "0", "screened hybrid": "0", "r²SCAN+rVV10": "0", "rev-vdW-DF2": "0"}, "charges_stable_within_the_gap": {"HSE06": [0], "screened hybrid": [0]}, "charge_transition_levels": [], "agreement_of_the_methods": "HSE06, r²SCAN+rVV10 and rev-vdW-DF2 all put the formation energy from the elements within 0.15 eV of zero. HSE06, screened hybrid, r²SCAN+rVV10 and rev-vdW-DF2 agree on its charge at mid-gap.", "states": [{"charge": 0, "method": "HSE06", "net_spin_μB": 0, "structure": "One W lies on a site of Mo, with 6 N at 2.06 Å and 6 Mo at 2.89 Å.", "Bader_charges_e": ["W +2.08"], "one_electron_levels_in_the_gap_eV": {"HSE06": [], "r²SCAN+rVV10 with spin–orbit coupling": []}, "nearest_atoms": ["W 0.00 0.00 0.00", "N 0.00 1.65 1.23", "N 0.00 1.66 -1.23", "N 1.43 -0.83 1.23", "N 1.43 -0.83 -1.23", "N -1.43 -0.83 1.23", "N -1.43 -0.83 -1.23", "Mo -1.45 2.50 0.00", "Mo 1.44 -2.50 0.00", "Mo 2.89 0.00 0.00", "Mo 1.45 2.50 0.00", "Mo -2.89 0.00 0.00", "Mo -1.44 -2.50 0.00"]}], "run_times": ["r²SCAN+rVV10 single point in our DFT code (112 atoms): 21 s on 4 vCPUs (AMD EPYC).", "r²SCAN+rVV10 rough relaxations of the search, up to eight in turn, in our DFT code, 13 runs (112 atoms): 68 to 3,534 s each on 4 vCPUs (AMD EPYC 9755).", "relaxations with a learned potential, and not DFT (112 atoms): 6 s on one shared H100.", "r²SCAN+rVV10 single point in our DFT code, 3 runs (252 atoms): 46 to 110 s each on 16 vCPUs (AMD EPYC, AMD EPYC 9755).", "r²SCAN+rVV10 relaxation in our DFT code, 5 runs (252 atoms): 137 to 394 s each on 16 vCPUs (AMD EPYC 9755, Intel Xeon Platinum 8488C).", "HSE06 single point in our DFT code (252 atoms): 15 s on one H200.", "HSE06 relaxation in our DFT code (252 atoms): 25 s on one H100.", "HSE06 search for a lower electronic state in our DFT code (252 atoms): 76 s on one H100.", "r²SCAN+rVV10 search for a lower electronic state in our DFT code (252 atoms): 567 s on 16 vCPUs (AMD EPYC 9755).", "screened hybrid single point in our DFT code (252 atoms): 31 s on one H200.", "screened hybrid single point with a search for a lower electronic state in our DFT code (252 atoms): 54 s on one H100.", "rev-vdW-DF2 single point in our DFT code (252 atoms): 52 s on 16 vCPUs (AMD EPYC).", "rev-vdW-DF2 relaxation with a search for a lower electronic state in our DFT code (252 atoms): 134 s on 16 vCPUs (AMD EPYC 9755).", "r²SCAN+rVV10 spin–orbit single point in our DFT code (252 atoms): 25 s on one H200.", "r²SCAN+rVV10 spin–orbit single point with a search for a lower electronic state in our DFT code (252 atoms): 24 s on one H100."]}